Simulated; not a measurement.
{"formula": "HfAl4C4", "space_group": "P-3m1", "property": "dilute substitutional solute", "of": {"solute": "Fe"}, "method": {"name": "r²SCAN supercell, relaxed in a fixed cell and corrected for its strain", "program": "dft", "known_error": "In pure non-magnetic metals, plain r²SCAN missed 22 measured heats of solution by 0.13 eV on average and up to 0.5, 32 changes of volume by 0.6 Å³ and up to 3.8, with transition metals' the worst, and 18 bindings with a vacancy by 0.07 eV and up to 0.2, and all three heats at saturation were 0.3 to 0.7 eV too high; no compound was checked."}, "notes": ["An element's sites are numbered in the order in which the structure lists them.", "The values leave out spin–orbit coupling."], "caution": "Some of these results are doubtful; see the notes after them.", "values": {"replaces": "Al", "site": ["Al", "2c", 0, 0, 0.165], "heat_of_solution_from_its_element_eV": 1.49, "chemical_potential_of_the_replaced_atom_for_that_heat_from_its_element_eV": -0.39, "heat_of_solution_at_saturation_eV": 1.64, "change_of_volume_Å3_per_solute_atom": -0.6, "solute_moment_μB": 3.0}, "structure": {"cell": {"a": 3.326, "c": 21.924}, "sites": [["Hf", "2d", "1/3", "2/3", 0.0608], ["Al", "2c", 0, 0, 0.165], ["Al", "2c", 0, 0, 0.3514], ["Al", "2d", "1/3", "2/3", 0.5454], ["Al", "2d", "1/3", "2/3", 0.7322], ["C", "1a", 0, 0, 0], ["C", "1b", 0, 0, 0.5], ["C", "2c", 0, 0, 0.2531], ["C", "2d", "1/3", "2/3", 0.6328], ["C", "2d", "1/3", "2/3", 0.8768]], "relaxed_in": "r²SCAN", "starting_structure": "a calculated one from the Materials Cloud three-dimensional crystals database, as copied in the data set Massive Atomic Diversity"}, "ground_state": {"method": "r²SCAN", "program": "dft", "energy_above_hull_meV_per_atom": 12, "magnetic_order": "none"}, "notes_on_the_results": {"notes": ["One atom of Fe took the place of one of Al or C or Hf in a supercell of 126 atoms that repeats every 8.8 Å, and the atoms were relaxed in the fixed cell. Each of ten unlike sites was calculated.", "Its heat of solution on Al1 is 1.49 eV, counted from ferromagnetic bcc Fe (space group Im-3m). That is for the growth of the host that favours the solute most, with a chemical potential, counted from the element at 0 K, of −0.39 eV for Al, in equilibrium with elemental C and solid Al₄C₃ from the Materials Project. The heat would be 1.63 eV on Al2, 1.64 eV on Al4, 1.65 eV on Al3, 2.71 eV on C3, 2.78 eV on Hf, 3.19 eV on C5, 3.27 eV on C2, 3.85 eV on C4 and 5.35 eV on C1, in the growth that favours each. At saturation the heat on Al1 is 1.64 eV, with chemical potentials, counted from the elements at 0 K, of −0.15 eV for Fe and −0.39 eV for Al, in equilibrium with elemental C, solid Al₄C₃ from the Materials Project and solid Fe₂Al from Alexandria. That heat depends on how stable solid Fe₂Al really is, for which only a predicted structure was used. The higher the heat at saturation, the less dissolves. r²SCAN puts the magnetic metal Fe too low in energy beside many of its compounds, so a heat that is counted from it may be some tenths of an eV too high, above all where the solute loses its moment.", "With the Fe on Al1, relaxing moves the nearest atoms: 4 C by 0.01 Å inwards on average. The Fe ends 0.04 Å off the site, and as nearest neighbours has 4 C at 1.94 to 2.11 Å. By the cell's stress and the host's bulk modulus, each atom of Fe would shrink the crystal by 0.6 Å³, or 5% of a mean atom's volume. The Fe has a moment of 3.03 μB. A real solute's may fluctuate or be screened, which this calculation can't show, and its size and heat depend on it. The cell has a net moment of 3.73 μB, along the solute's. The host's largest moments, up to 0.11 μB, are on 1 C at 1.9 Å from the solute's site.", "On Al2 the Fe would change the volume by −1.9 Å³, has a moment of 2.62 μB, and has 4 C at 1.91 to 2.03 Å. On Al4 it would change the volume by −2.0 Å³, has a moment of 2.64 μB, and has 4 C at 1.90 to 2.09 Å. On Al3 it would change the volume by +0.5 Å³, has a moment of 3.26 μB, and has 4 C at 1.93 to 2.20 Å. On C3 it would change the volume by +3.9 Å³, ends 1.93 Å off the site, has a moment of 2.36 μB, and has 2 C at 2.13 Å and 6 Al at 2.27 to 2.55 Å. On Hf it would change the volume by −2.8 Å³, has a moment of 3.44 μB, and has 6 C at 2.22 to 2.54 Å.", "No site between the atoms was calculated. Each cell was relaxed again after the Fe had been pushed 0.3 Å off its place, so that no symmetry could hold it. That lowered the cell's energy by 1.49 eV for the lone Fe on C2, and the results above are for that form. A lower form may still have been missed. Zero-point motion and the entropy of vibrations are left out."]}, "run_times": {"this_property": ["Choice of a supercell, 2 runs: 2 s each on 16 vCPUs (AMD EPYC).", "r²SCAN single point (18 atoms, 784 k-points): 49 s on 16 vCPUs (AMD EPYC).", "r²SCAN single point, 15 runs: from 45 s (18 atoms, 784 k-points) to 18 min (126 atoms, 112 k-points, spin-polarised) on 16 vCPUs (AMD EPYC), summing to 51 min.", "r²SCAN single point, 9 runs (126 atoms, 112 k-points, spin-polarised): 7.6 to 12 min each on 32 vCPUs (AMD EPYC), summing to 82 min.", "r²SCAN relaxation in a fixed cell, 41 runs (126 atoms, 12 k-points): from 49 s (5 steps) to 16 min (spin-polarised, 23 steps) on 16 vCPUs (AMD EPYC), summing to 2.0 h.", "Together these used 90 vCPU-hours.", "Its runs, timed or not, include those on the perfect crystal, but not any shared ones behind its elements' energies and its competing phases."]}}